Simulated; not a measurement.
{"formula": "Ac2Ni2In", "space_group": "Cmmm", "property": "electric field gradients and quadrupole couplings", "method": {"name": "r²SCAN", "program": "our DFT code", "known_error": "In our tests on 74 crystals, 83 quadrupole couplings of various elements lay typically 10% from the measured ones, and within 25% four times in five, though small ones can be far off."}, "notes": ["The gradients are for atoms at rest. Vzz is the tensor's principal value of largest size. A coupling is the size of eQVzz/h, for the isotope's tabulated quadrupole moment Q (Stone, IAEA, INDC(NDS)-0833, 2021).", "Spin–orbit coupling is left out, which can move the gradients at and beside In. In our tests it moved some heavy elements' by next to nothing, and Bi's in Bi₂Se₃ by over half.", "The gradient at Ni is less sure than the known error says. In our repeats of gradients over 0.3 × 10²¹ V/m² that passed our other checks, our DFT code's and VASP's sizes differed by over a quarter at 17 of 48 sites of Ni and 12 of 44 of Ir, against 4% of all others.", "We haven't compared a gradient at Ac with measurement, so the known error doesn't cover it."], "caution": "Some of these results are doubtful; see the notes after them.", "structure": {"cell": {"a": 4.118, "b": 15.158, "c": 4.102}, "sites": [["Ac", "4i", 0, 0.136, 0], ["Ni", "4j", 0, 0.2935, 0.5], ["In", "2c", 0.5, 0, 0.5]], "relaxed_in": "r²SCAN", "starting_structure": "a calculated one from the Open Quantum Materials Database"}, "values": {"sites": {"Ac": {"Vzz_1e21_V_per_m2": -8.57, "asymmetry": 0.51}, "Ni": {"Vzz_1e21_V_per_m2": 4.61, "asymmetry": 0.01, "isotope": "61Ni", "quadrupole_coupling_size_MHz": 18.1, "highest_NQR_line_MHz": 9.03}, "In": {"Vzz_1e21_V_per_m2": -5.29, "asymmetry": 0.42, "Vzz_axis": "along b (towards a neighbouring Ni)", "isotope": "115In", "quadrupole_coupling_size_MHz": 98.8, "highest_NQR_line_MHz": 16.2}}}, "ground_state": {"method": "r²SCAN", "program": "our DFT code", "energy_above_hull_meV_per_atom": 6, "magnetic_order": "none"}, "notes_on_the_results": {"notes": ["By Löwdin's projections, In's p orbital along the axis of Vzz holds 0.73 electrons, and the two across it 0.64 each on average. These counts move charge from anions to cations, so they compare only between sites with like neighbours, and to about 0.03 electron. In our tests an imbalance of under 0.2 electron followed the gradient poorly.", "At Ac and Ni, a coarser mesh of k-points may change the gradient by up to a quarter, or by 0.04 × 10²¹ V/m² where it is small."]}, "run_times": {"this_property": ["Our DFT code, r²SCAN single point with electric field gradients (5 atoms, 3,234 k-points): 32 s on 16 vCPUs (Intel Xeon).", "Our DFT code, r²SCAN single point with electric field gradients (5 atoms, 1,584 k-points): 49 s on 4 vCPUs (Intel Xeon).", "Our DFT code, r²SCAN single point (5 atoms, 672 k-points): 38 s on 4 vCPUs (Intel Xeon).", "Together these used 14 vCPU-minutes."]}}